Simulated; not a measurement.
{"formula": "C9H14F5PSe", "space_group": "P-1", "property": "electric field gradients and quadrupole couplings", "method": {"name": "r²SCAN+rVV10", "program": "dft", "known_error": "In our tests on 74 crystals, 83 quadrupole couplings of various elements lay typically 10% from the measured ones, and within 25% four times in five, though small ones can be far off."}, "notes": ["The gradients are for atoms at rest. Vzz is the tensor's principal value of largest size. A coupling is the size of eQVzz/h, for the isotope's tabulated quadrupole moment Q (Stone, IAEA, INDC(NDS)-0833, 2021). A site's number counts its element's sites in the structure's order.", "Our tests had no ²H. Where water or a CH₃, NH₃ or NH₄ group turns, a measured coupling is an average, and can be far smaller.", "The remaining notes are on the crystal's structure and ground state.", "In a crystal of molecules, the gap in r²SCAN+rVV10 was typically 35 to 45% narrower than by G₀W₀ in our tests."], "values": {"sites": {"C1": {"Vzz_1e21_V_per_m2": 4.27, "asymmetry": 0.32}, "C2": {"Vzz_1e21_V_per_m2": 1.2, "asymmetry": 0.68}, "C3": {"Vzz_1e21_V_per_m2": 1.06, "asymmetry": 0.24}, "C4": {"Vzz_1e21_V_per_m2": 4.27, "asymmetry": 0.62}, "C5": {"Vzz_1e21_V_per_m2": -3.24, "asymmetry": 0.04}, "C6": {"Vzz_1e21_V_per_m2": 1.01, "asymmetry": 0.14}, "C7": {"Vzz_1e21_V_per_m2": 1.23, "asymmetry": 0.66}, "C8": {"Vzz_1e21_V_per_m2": 1.02, "asymmetry": 0.11}, "C9": {"Vzz_1e21_V_per_m2": 1.13, "asymmetry": 0.14}, "H1": {"Vzz_1e21_V_per_m2": 2.54, "asymmetry": 0.01, "Vzz_axis": "towards a neighbouring C", "isotope": "2H", "quadrupole_coupling_size_MHz": 0.176, "highest_NQR_line_MHz": 0.132}, "H2": {"Vzz_1e21_V_per_m2": 2.77, "asymmetry": 0.04, "Vzz_axis": "towards a neighbouring C", "isotope": "2H", "quadrupole_coupling_size_MHz": 0.191, "highest_NQR_line_MHz": 0.145}, "H3": {"Vzz_1e21_V_per_m2": 2.8, "asymmetry": 0.04, "Vzz_axis": "towards a neighbouring C", "isotope": "2H", "quadrupole_coupling_size_MHz": 0.193, "highest_NQR_line_MHz": 0.147}, "H4": {"Vzz_1e21_V_per_m2": 2.79, "asymmetry": 0.02, "Vzz_axis": "towards a neighbouring C", "isotope": "2H", "quadrupole_coupling_size_MHz": 0.193, "highest_NQR_line_MHz": 0.146}, "H5": {"Vzz_1e21_V_per_m2": 2.8, "asymmetry": 0.03, "Vzz_axis": "towards a neighbouring C", "isotope": "2H", "quadrupole_coupling_size_MHz": 0.193, "highest_NQR_line_MHz": 0.147}, "H6": {"Vzz_1e21_V_per_m2": 2.78, "asymmetry": 0.04, "Vzz_axis": "towards a neighbouring C", "isotope": "2H", "quadrupole_coupling_size_MHz": 0.192, "highest_NQR_line_MHz": 0.146}, "H7": {"Vzz_1e21_V_per_m2": 2.79, "asymmetry": 0.03, "Vzz_axis": "towards a neighbouring C", "isotope": "2H", "quadrupole_coupling_size_MHz": 0.193, "highest_NQR_line_MHz": 0.146}, "H8": {"Vzz_1e21_V_per_m2": 2.78, "asymmetry": 0.03, "Vzz_axis": "towards a neighbouring C", "isotope": "2H", "quadrupole_coupling_size_MHz": 0.192, "highest_NQR_line_MHz": 0.146}, "H9": {"Vzz_1e21_V_per_m2": 2.73, "asymmetry": 0.04, "Vzz_axis": "towards a neighbouring C", "isotope": "2H", "quadrupole_coupling_size_MHz": 0.189, "highest_NQR_line_MHz": 0.144}, "H10": {"Vzz_1e21_V_per_m2": 2.78, "asymmetry": 0.04, "Vzz_axis": "towards a neighbouring C", "isotope": "2H", "quadrupole_coupling_size_MHz": 0.192, "highest_NQR_line_MHz": 0.146}, "H11": {"Vzz_1e21_V_per_m2": 2.81, "asymmetry": 0.04, "Vzz_axis": "towards a neighbouring C", "isotope": "2H", "quadrupole_coupling_size_MHz": 0.195, "highest_NQR_line_MHz": 0.148}, "H12": {"Vzz_1e21_V_per_m2": 2.82, "asymmetry": 0.04, "Vzz_axis": "towards a neighbouring C", "isotope": "2H", "quadrupole_coupling_size_MHz": 0.195, "highest_NQR_line_MHz": 0.148}, "H13": {"Vzz_1e21_V_per_m2": 2.81, "asymmetry": 0.03, "Vzz_axis": "towards a neighbouring C", "isotope": "2H", "quadrupole_coupling_size_MHz": 0.194, "highest_NQR_line_MHz": 0.147}, "H14": {"Vzz_1e21_V_per_m2": 2.65, "asymmetry": 0.0, "Vzz_axis": "towards a neighbouring C", "isotope": "2H", "quadrupole_coupling_size_MHz": 0.183, "highest_NQR_line_MHz": 0.138}, "P": {"Vzz_1e21_V_per_m2": 5.29, "asymmetry": 0.35}, "Se": {"Vzz_1e21_V_per_m2": 51.5, "asymmetry": 0.06}, "F1": {"Vzz_1e21_V_per_m2": 28.7, "asymmetry": 0.2}, "F2": {"Vzz_1e21_V_per_m2": 27.9, "asymmetry": 0.03}, "F3": {"Vzz_1e21_V_per_m2": 27.8, "asymmetry": 0.02}, "F4": {"Vzz_1e21_V_per_m2": 27.9, "asymmetry": 0.03}, "F5": {"Vzz_1e21_V_per_m2": 28.6, "asymmetry": 0.17}}}, "structure": {"cell": {"a": 6.869, "b": 7.568, "c": 12.251, "alpha": 77.03, "beta": 78.41, "gamma": 73.89}, "sites": [["C", "2i", 0.0323, 0.2572, 0.0501], ["C", "2i", 0.0869, 0.2429, 0.3617], ["C", "2i", 0.1072, 0.6036, 0.6573], ["C", "2i", 0.1576, 0.1886, 0.1282], ["C", "2i", 0.1917, 0.7367, 0.9422], ["C", "2i", 0.2734, 0.3243, 0.3443], ["C", "2i", 0.3833, 0.9142, 0.284], ["C", "2i", 0.3938, 0.8121, 0.4061], ["C", "2i", 0.4401, 0.7777, 0.2017], ["H", "2i", 0.0663, 0.1644, 0.4486], ["H", "2i", 0.089, 0.5179, 0.7415], ["H", "2i", 0.1344, 0.5115, 0.5959], ["H", "2i", 0.241, 0.6599, 0.6473], ["H", "2i", 0.2385, 0.4315, 0.3969], ["H", "2i", 0.308, 0.3919, 0.2566], ["H", "2i", 0.289, 0.72, 0.4306], ["H", "2i", 0.3266, 0.6955, 0.2163], ["H", "2i", 0.3557, 0.9068, 0.467], ["H", "2i", 0.4105, 0.2197, 0.368], ["H", "2i", 0.4525, 0.8482, 0.1135], ["H", "2i", 0.4116, 0.3176, 0.7851], ["H", "2i", 0.4508, 0.2738, 0.5877], ["H", "2i", 0.487, 0.0077, 0.2609], ["P", "2i", 0.1243, 0.064, 0.275], ["Se", "2i", 0.1043, 0.0861, 0.6857], ["F", "2i", 0.1093, 0.3327, 0.9467], ["F", "2i", 0.2196, 0.9, 0.9538], ["F", "2i", 0.2694, 0.6059, 0.0262], ["F", "2i", 0.3014, 0.6934, 0.8445], ["F", "2i", 0.3509, 0.2084, 0.0926]], "relaxed_in": "r²SCAN+rVV10", "starting_structure": "a measured one from the Crystallography Open Database"}, "ground_state": {"method": "r²SCAN+rVV10", "program": "dft", "energy_above_hull_meV_per_atom": 234, "magnetic_order": "none"}, "notes_on_the_results": {"notes": ["The remaining notes are on the crystal's structure and ground state.", "Its volume ends 5% smaller than in the measured structure from which it began. The calculation leaves out thermal and zero-point expansion."]}, "run_times": {"this_property": ["r²SCAN+rVV10 single point with electric field gradients (60 atoms, 80 k-points): 23 s on 16 vCPUs (AMD EPYC)."]}}